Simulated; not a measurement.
{"formula": "Tl2HgSiSe4", "space_group": "I-42m", "property": "second-order optical susceptibility", "method": {"name": "r²SCAN perturbation theory to third order, for the electrons at low frequency with the ions held, on the structure from r²SCAN+rVV10", "program": "The DFT code, with our own scripts for the figures over directions", "known_error": "In our tests on CdTe, ZnGeP₂, GaAs and ZnO, whose gaps in r²SCAN are under 1.5 eV, the largest entries were 1.2, 1.2, 1.35 and 3.2 times those measured with infrared light (ZnO's by Zu et al., arXiv:2304.14532), and a smaller entry was far rougher."}, "notes": ["The response has local fields but no excitons, and keeps r²SCAN's own gap, which is about 1.1 eV on its k-mesh, though a mesh can miss the band edges.", "d is half of χ⁽²⁾, in Voigt's notation with x, y and z along a, b and c. Symmetry, and Kleinman's at low frequency, gives the entries that aren't listed, and all change sign in the inverted crystal.", "A powder's d is Kurtz and Perry's root mean square over orientations, which ignores phase matching. The largest d is a size, without its sign.", "The values leave out spin–orbit coupling.", "The remaining notes are on the crystal's structure and ground state.", "Without spin–orbit coupling, a narrow gap in r²SCAN+rVV10 of a compound of Sb, Te, Hg or Tl can be too wide as well as too narrow.", "With spin–orbit coupling a gap in r²SCAN+rVV10 is usually too narrow, so it needn't be nearer the real one than the gap without."], "values": {"powder_d_pm_per_V": 11.3, "largest_d_with_pump_and_harmonic_polarised_alike_pm_per_V": 15.5, "light_polarised_for_that_d": "at θ = 55° from z and φ = 45° from x", "d_pm_per_V": {"d14": -13.4}, "refractive_indices_for_light_polarised": {"across c": 2.874, "along c": 3.064}, "miller_ratio_pm_per_V": 0.025}, "structure": {"cell": {"a": 7.969, "c": 6.744}, "sites": [["Tl", "4c", 0, 0.5, 0], ["Hg", "2a", 0, 0, 0], ["Si", "2b", 0, 0, 0.5], ["Se", "8i", 0.1627, 0.1627, 0.294]], "relaxed_in": "r²SCAN+rVV10", "starting_structure": "a calculated one from the Materials Project"}, "ground_state": {"method": "r²SCAN+rVV10", "program": "dft", "energy_above_hull_meV_per_atom": 0, "magnetic_order": "none"}, "notes_on_the_results": {"notes": ["Miller's ratio is the powder's d over the cube of the mean linear susceptibility. The run bounds its own numerical error at 0.11 pm/V in an entry of d.", "The tests that give the known error had no compound of Tl or Hg."]}, "run_times": {"this_property": ["r²SCAN DFPT Raman tensors and χ⁽²⁾ with their ground state (8 atoms, 4×4×4 k-mesh, 7×7×7 k-mesh for the density and further k-points of its own for the field's response): 2.8 min on 16 vCPUs (Intel Xeon)."]}}